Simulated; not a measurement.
{"formula": "AuIn2S3Cl", "space_group": "R-3m", "property": "Bader charges", "method": {"name": "r²SCAN, with Bader's analysis of the density", "program": "our DFT code", "known_error": "In our tests on over 100 crystals, our DFT code's and VASP's mean charges of an element differed by 0.01 e in the median, and by about 0.3 e at most, in perchlorates, where our DFT code's match a calculation with all the electrons."}, "notes": ["Sites are numbered by element in the order of the structure's list, and are given only where an element's atoms differ by 0.05 e or more.", "A Bader charge is not an oxidation state: in a salt it's usually smaller, and in an alloy it also counts how the atoms share the space.", "Our own script averages the atoms' charges, and gives any maximum of the density on a bond between two like atoms of a non-metal or metalloid to those atoms.", "The values leave out spin–orbit coupling."], "caution": "The crystal's structure or ground state is in some doubt; see the notes after the results.", "values": {"mean_charges_e": {"Au": 0.24, "In": 1.46, "S": -0.83, "Cl": -0.66}, "charges_of_unlike_sites_e": {"In1": 1.42, "In2": 1.47}, "mean_basin_volumes_Å3": {"Au": 24.8, "In": 15.5, "S": 26.0, "Cl": 28.9}}, "structure": {"cell": {"a": 7.727, "c": 18.893}, "sites": [["Au", "6c", 0, 0, 0.4199], ["In", "3a", 0, 0, 0], ["In", "9d", 0.5, 0, 0.5], ["S", "18h", 0.1523, 0.8477, 0.09], ["Cl", "6c", 0, 0, 0.2508]], "relaxed_in": "r²SCAN", "starting_structure": "a calculated one, made by putting other elements into a structure from the Materials Project or the Crystallography Open Database and relaxing it with the learned potential PET-OMat"}, "ground_state": {"method": "r²SCAN", "program": "our DFT code", "energy_above_hull_meV_per_atom": 48, "magnetic_order": "none"}, "notes_on_the_results": {"notes": ["The remaining notes are on the crystal's structure and ground state.", "In our tests on compounds of Rh, Ir, Pd, Pt or Au with oxygen or a halogen, so narrow a gap in r²SCAN was typically 45 to 65% narrower than HSE06's, which may itself be too wide."]}, "run_times": {"this_property": ["Our DFT code, r²SCAN single point with Bader charges (14 atoms, 5×5×5 k-mesh): 28 s on 4 vCPUs (Intel Xeon)."]}}